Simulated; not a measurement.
{"formula": "UAsSe4", "space_group": "P2/m", "property": "Bader charges", "method": {"name": "r²SCAN+rVV10, with Bader's analysis of the density", "program": "our DFT code", "known_error": "In our tests on over 100 crystals, our DFT code's and VASP's mean charges of an element differed by 0.01 e in the median, and by about 0.3 e at most, in perchlorates, where our DFT code's match a calculation with all the electrons."}, "notes": ["Sites are numbered by element in the order of the structure's list, and are given only where an element's atoms differ by 0.05 e or more.", "A Bader charge is not an oxidation state: in a salt it's usually smaller, and in an alloy it also counts how the atoms share the space.", "Our own script averages the atoms' charges, and gives any maximum of the density on a bond between two like atoms of a non-metal or metalloid to those atoms.", "The values leave out spin–orbit coupling.", "The remaining notes are on the crystal's structure and ground state.", "A partly filled 5f shell has several states in r²SCAN, and a calculation can end in one that is up to 0.1 eV per atom above the lowest, with another gap and another ranking of the magnetic orders.", "The ground state's moments on uranium are the spins alone, without the orbital moments that spin–orbit coupling brings. The real moments on uranium, and their order, may be quite different, or they may vanish.", "r²SCAN puts the filled 5f levels of uranium too high and the empty ones too low, so the real gap may be much wider than r²SCAN's.", "r²SCAN+rVV10 can choose the wrong magnetic order, or give one to a crystal that really has none."], "structure": {"cell": {"a": 6.076, "b": 3.993, "c": 6.81, "beta": 89.64}, "sites": [["U", "1a", 0, 0, 0], ["As", "1f", 0, 0.5, 0.5], ["Se", "2m", 0.2425, 0, 0.6641], ["Se", "2n", 0.2516, 0.5, 0.1713]], "relaxed_in": "r²SCAN+rVV10", "starting_structure": "a calculated one from the Alexandria database"}, "values": {"mean_charges_e": {"U": 1.97, "As": 0.68, "Se": -0.66}, "charges_of_unlike_sites_e": {"Se1": -0.58, "Se2": -0.74}, "mean_basin_volumes_Å3": {"U": 19.7, "As": 17.7, "Se": 31.9}}, "ground_state": {"method": "r²SCAN+rVV10", "program": "our DFT code", "energy_above_hull_meV_per_atom": 104, "magnetic_order": "antiferromagnetic"}, "run_times": {"this_property": ["Our DFT code, r²SCAN+rVV10 single point with Bader charges (12 atoms, 120 k-points, spin-polarised): 45 s on 16 vCPUs (Intel Xeon)."]}}